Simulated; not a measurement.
{"series": "SiHCl*, on the clean faces of conductors", "what_changes": "the face", "about": "These values are gathered from the members' own records, and the series may have further members that aren't given here. A pair of members is compared in the methods that have both. The methods disagree on it if two put it in opposite orders, each by more than any stated margin, and it's otherwise too close to tell if one is within that margin. Signs are counted likewise. A percentage is null where the mean size is within the margin. Agreement between methods doesn't show that they're right.", "quantities": [{"quantity": "the energy of SiH4(g) + HCl(g) → SiHCl* + 2 H2(g), in eV", "methods_and_checks": ["Plane-wave PAW DFT. rev-vdW-DF2 made the structures and vibrations, from starts that learned potentials proposed, and r²SCAN+rVV10, optB88-vdW and RPBE are single points on those structures. optB88-vdW is close kin to rev-vdW-DF2, so their agreement shows little, and RPBE has no dispersion, so it binds large fragments too weakly. A star marks what is adsorbed. Each fragment is alone in its cell on a clean face, where a film that grows is crowded and rough. Energies are electronic, with no zero-point energy unless they say so. Against 9 binding energies of H, O and small molecules on Ru, Rh and Ir, derived from measurements, the mean absolute error was 0.33 eV (29% of the mean size) in rev-vdW-DF2, 0.49 (43%) in r²SCAN+rVV10, 0.33 (29%) in optB88-vdW and 0.29 (25%) in RPBE. In rev-vdW-DF2, all of them were too strong. RPBE's error is mostly that of NH₃ and two alkanes, which it binds too weakly or not at all. In rev-vdW-DF2, 7 differences between them of over 0.2 eV (0.61 on average) were 25% off, and 100% had the right sign. So rev-vdW-DF2 missed our pass mark (0.2 eV and 25%, with differences under 50% off and 85% right in sign). Trends between faces are barely tested. No measured case had a halogen, a precursor or a large ligand, or was on Mo or a compound."], "members": [{"member": "C49-TiSi₂(021)", "rev-vdW-DF2": -1.48, "r²SCAN+rVV10": -1.6, "optB88-vdW": -1.45, "RPBE": -0.95}, {"member": "C54-TiSi₂(111)", "note": "In DFT 1 of its 5 starts didn't stay whole, and the lowest of those became SiH* + Cl*, so this minimum may be a high and short-lived one, whose energy is no guide to how strongly the face binds it.", "rev-vdW-DF2": -1.33, "r²SCAN+rVV10": -1.34, "optB88-vdW": -1.28, "RPBE": -0.8}, {"member": "C54-TiSi₂(131)", "rev-vdW-DF2": -2.4, "r²SCAN+rVV10": -2.53, "optB88-vdW": -2.31, "RPBE": -1.66}, {"member": "Co(0001)", "note": "In DFT 2 of its 3 starts didn't stay whole, and the lowest of those became SiCl* + H*, so this minimum may be a high and short-lived one, whose energy is no guide to how strongly the face binds it.", "rev-vdW-DF2": -1.94, "r²SCAN+rVV10": -1.9, "optB88-vdW": -1.89, "RPBE": -1.13}, {"member": "CoSi(100)", "rev-vdW-DF2": -1.8, "r²SCAN+rVV10": -1.97, "optB88-vdW": -1.67, "RPBE": -1.05}, {"member": "CoSi₂(110)", "rev-vdW-DF2": -1.55, "r²SCAN+rVV10": -1.7, "optB88-vdW": -1.51, "RPBE": -1.01}, {"member": "CoSi₂(111)", "note": "In DFT 1 of its 4 starts didn't stay whole, and the lowest of those became SiCl* + H*, so this minimum may be a high and short-lived one, whose energy is no guide to how strongly the face binds it.", "rev-vdW-DF2": -1.7, "r²SCAN+rVV10": -1.9, "optB88-vdW": -1.63, "RPBE": -1.17}, {"member": "CsCl-type RuSi(110)", "rev-vdW-DF2": -1.78, "r²SCAN+rVV10": -1.81, "optB88-vdW": -1.73, "RPBE": -1.17}, {"member": "Cu(111)", "rev-vdW-DF2": -1.1, "r²SCAN+rVV10": -1.28, "optB88-vdW": -1.08, "RPBE": -0.52}, {"member": "HfSi(210)", "rev-vdW-DF2": -1.82, "r²SCAN+rVV10": -1.81, "optB88-vdW": -1.79, "RPBE": -1.1}, {"member": "Ir(111)", "rev-vdW-DF2": -2.83, "r²SCAN+rVV10": -3.15, "optB88-vdW": -2.75, "RPBE": -1.99}, {"member": "IrSi(011)", "rev-vdW-DF2": -2.31, "r²SCAN+rVV10": -2.53, "optB88-vdW": -2.25, "RPBE": -1.66}, {"member": "MnP-type RhSi(011)", "rev-vdW-DF2": -1.95, "r²SCAN+rVV10": -2.03, "optB88-vdW": -1.9, "RPBE": -1.27}, {"member": "Mo(110)", "rev-vdW-DF2": -2.68, "r²SCAN+rVV10": -2.9, "optB88-vdW": -2.58, "RPBE": -2.15}, {"member": "Mo(321)", "rev-vdW-DF2": -3.09, "r²SCAN+rVV10": -3.35, "optB88-vdW": -2.96, "RPBE": -2.45}, {"member": "Mo₃Si(110)", "note": "In DFT 1 of its 5 starts didn't stay whole, and the lowest of those became SiCl* + H*, so this minimum may be a high and short-lived one, whose energy is no guide to how strongly the face binds it.", "rev-vdW-DF2": -1.8, "r²SCAN+rVV10": -1.87, "optB88-vdW": -1.71, "RPBE": -1.28}, {"member": "Mo₅Si₃(110)", "rev-vdW-DF2": -1.79, "r²SCAN+rVV10": -1.81, "optB88-vdW": -1.78, "RPBE": -1.17}, {"member": "NbSi₂(10-12)", "rev-vdW-DF2": -1.72, "r²SCAN+rVV10": -1.72, "optB88-vdW": -1.56, "RPBE": -1.16}, {"member": "Ni(111)", "note": "In DFT 3 of its 4 starts didn't stay whole, and the lowest of those became SiCl* + H*, so this minimum may be a high and short-lived one, whose energy is no guide to how strongly the face binds it.", "rev-vdW-DF2": -2.1, "r²SCAN+rVV10": -2.19, "optB88-vdW": -2.06, "RPBE": -1.29}, {"member": "NiSi(010)", "rev-vdW-DF2": -2.0, "r²SCAN+rVV10": -2.27, "optB88-vdW": -1.93, "RPBE": -1.46}, {"member": "NiSi(111)", "rev-vdW-DF2": -1.65, "r²SCAN+rVV10": -1.75, "optB88-vdW": -1.65, "RPBE": -1.18}, {"member": "NiSi₂(111)", "rev-vdW-DF2": -1.17, "r²SCAN+rVV10": -1.17, "optB88-vdW": -1.19, "RPBE": -0.69}, {"member": "PtSi(011)", "rev-vdW-DF2": -1.42, "r²SCAN+rVV10": -1.44, "optB88-vdW": -1.42, "RPBE": -0.83}, {"member": "Rh(100)", "rev-vdW-DF2": -2.86, "r²SCAN+rVV10": -3.15, "optB88-vdW": -2.78, "RPBE": -1.93}, {"member": "Rh(111)", "rev-vdW-DF2": -2.68, "r²SCAN+rVV10": -2.94, "optB88-vdW": -2.62, "RPBE": -1.84}, {"member": "Rh(211)", "note": "In DFT 2 of its 7 starts didn't stay whole, and the lowest of those became SiH* + Cl*, so this minimum may be a high and short-lived one, whose energy is no guide to how strongly the face binds it.", "rev-vdW-DF2": -2.99, "r²SCAN+rVV10": -3.4, "optB88-vdW": -2.8, "RPBE": -2.16}, {"member": "Ru(0001)", "note": "In DFT 1 of its 6 starts didn't stay whole, and the lowest of those became SiCl* + H*, so this minimum may be a high and short-lived one, whose energy is no guide to how strongly the face binds it.", "rev-vdW-DF2": -2.91, "r²SCAN+rVV10": -3.18, "optB88-vdW": -2.78, "RPBE": -2.26}, {"member": "ScSi(010)", "note": "It has a pose 0.74 eV lower in rev-vdW-DF2 that counts as broken, though its Si–Cl distance is only 2.94 Å, so its energy depends on where a bond is taken to end. In DFT 2 of its 3 starts didn't stay whole, and the lowest of those became SiH* + Cl*, so this minimum may be a high and short-lived one, whose energy is no guide to how strongly the face binds it.", "rev-vdW-DF2": -1.65, "r²SCAN+rVV10": -1.7, "optB88-vdW": -1.66, "RPBE": -1.29}, {"member": "TaSi₂(10-12)", "rev-vdW-DF2": -1.67, "r²SCAN+rVV10": -1.72, "optB88-vdW": -1.52, "RPBE": -1.01}, {"member": "TiSi(210)", "rev-vdW-DF2": -1.63, "r²SCAN+rVV10": -1.57, "optB88-vdW": -1.59, "RPBE": -0.89}, {"member": "Ti₅Si₃(0001)", "note": "It has no spin in r²SCAN+rVV10, which would make the slab a stronger magnet. Its energy includes rev-vdW-DF2's change with spin less the clean slab's, of -0.01 eV. It had the program's warning on its electronic state: unconfirmed state.", "rev-vdW-DF2": -2.65, "r²SCAN+rVV10": -2.66, "optB88-vdW": -2.58, "RPBE": -1.8}, {"member": "W(110)", "note": "In DFT 1 of its 4 starts didn't stay whole, and the lowest of those became SiCl* + H*, so this minimum may be a high and short-lived one, whose energy is no guide to how strongly the face binds it.", "rev-vdW-DF2": -2.82, "r²SCAN+rVV10": -3.15, "optB88-vdW": -2.69, "RPBE": -2.32}, {"member": "ZrSi₂(021)", "note": "In DFT 1 of its 5 starts didn't stay whole, and the lowest of those became SiCl* + H*, so this minimum may be a high and short-lived one, whose energy is no guide to how strongly the face binds it.", "rev-vdW-DF2": -1.65, "r²SCAN+rVV10": -1.77, "optB88-vdW": -1.61, "RPBE": -1.13}, {"member": "hexagonal MoSi₂(10-11)", "rev-vdW-DF2": -1.7, "r²SCAN+rVV10": -1.75, "optB88-vdW": -1.68, "RPBE": -1.06}, {"member": "tetragonal MoSi₂(110)", "note": "In DFT 1 of its 5 starts didn't stay whole, and the lowest of those became SiH* + Cl*, so this minimum may be a high and short-lived one, whose energy is no guide to how strongly the face binds it.", "rev-vdW-DF2": -1.87, "r²SCAN+rVV10": -1.98, "optB88-vdW": -1.78, "RPBE": -1.28}, {"member": "tetragonal MoSi₂(112)", "rev-vdW-DF2": -1.48, "r²SCAN+rVV10": -1.57, "optB88-vdW": -1.46, "RPBE": -0.9}, {"member": "tetragonal WSi₂(112)", "rev-vdW-DF2": -1.53, "r²SCAN+rVV10": -1.64, "optB88-vdW": -1.51, "RPBE": -0.93}, {"member": "δ-Ni₂Si(100)", "rev-vdW-DF2": -2.15, "r²SCAN+rVV10": -2.37, "optB88-vdW": -2.0, "RPBE": -1.5}], "agreement": {"margin": 0.05, "all methods but RPBE": {"on_each_member's_sign": {"agree": 38, "disagree": 0}, "on_each_pair's_order": {"agree": 605, "disagree": 18, "too_close_to_tell": 80}}, "all methods": {"on_each_member's_sign": {"agree": 38, "disagree": 0}, "on_each_pair's_order": {"agree": 570, "disagree": 44, "too_close_to_tell": 89}}, "r²SCAN+rVV10 against rev-vdW-DF2": {"on_each_member's_sign": {"agree": 38, "disagree": 0}, "on_each_pair's_order": {"agree": 625, "disagree": 9, "too_close_to_tell": 69}, "mean_difference": -0.129, "mean_absolute_difference_as_percent_of_the_mean_size": 6.8, "mean_absolute_difference_in_changes_between_members_as_percent_of_their_mean_size": 21.7}, "optB88-vdW against rev-vdW-DF2": {"on_each_member's_sign": {"agree": 38, "disagree": 0}, "on_each_pair's_order": {"agree": 630, "disagree": 2, "too_close_to_tell": 71}, "mean_difference": 0.0661, "mean_absolute_difference_as_percent_of_the_mean_size": 3.4, "mean_absolute_difference_in_changes_between_members_as_percent_of_their_mean_size": 9.5}, "RPBE against rev-vdW-DF2": {"on_each_member's_sign": {"agree": 38, "disagree": 0}, "on_each_pair's_order": {"agree": 593, "disagree": 23, "too_close_to_tell": 87}, "mean_difference": 0.637, "mean_absolute_difference_as_percent_of_the_mean_size": 32.0, "mean_absolute_difference_in_changes_between_members_as_percent_of_their_mean_size": 23.8}}}]}